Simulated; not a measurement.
{"subject": "Diffusion of one N adatom on monolayer MoTe₂", "series": ["Adatoms on monolayer MoTe₂, in which the adatom changes", "N adatoms on free-standing monolayers, in which the monolayer changes"], "substrate": "The cell has Mo₁₆Te₃₂ and one adatom, in 14.16 × 14.16 Å at 60°, and is 19.1 Å high. The sheet is free-standing, with no atom held, and its unstrained r²SCAN+rVV10 lattice constant is 3.540 Å. The clean slab was relaxed in each semilocal method, also from one random shake, which found nothing lower by over 0.02 eV.", "method": {"r²SCAN+rVV10": "Plane-wave PAW in the DFT code, with a cutoff of 510 eV (the middle of a smooth one), 2 × 2 k-points centred on Γ, Gaussian smearing of 0.01 eV extrapolated to zero, and a dipole correction. Spin is collinear, with a free moment. Each site and saddle is converged to 0.03 eV/Å on DFT's own forces, and each saddle's DFT curvature along its path is negative or nearly zero, unless a doubt says otherwise. Forces had an SCF tolerance of 1e-6 eV an atom, which is looser than the default. Each energy had the default, and the program's search for lower electronic states.", "rev-vdW-DF2": "Converged in the same way at its own lattice constant (-0.0%), with a cutoff of 510 eV. r²SCAN+rVV10's points didn't give its barriers, so it had a search of its own, from those paths.", "PBEsol": "Converged in the same way at its own lattice constant (-1.4%), with a cutoff of 510 eV. r²SCAN+rVV10's points didn't give its barriers, so it had a search of its own, from those paths.", "HSE06+D3(BJ)": "Single points on r²SCAN+rVV10's structures, at 510 eV, with the search for lower electronic states. D3 has its published weights, under which its coefficients can jump along a path, so the barriers are HSE06's without it. Only each route's highest saddle was repeated.", "search": "The learned potential PET-MAD-S v1.6.0 and then PET-OMat-S v1.0.0, corrected to this case's 54 r²SCAN+rVV10 points, proposed the structures. From 8 unlike places it found 5 sites and traced 1 path between sites. Exchange with the surface's atoms isn't covered. Every energy here is DFT's, but which sites a saddle joins, and the stability of each point in other directions, rest on that corrected potential.", "left_out": "The energies have no zero-point or thermal part, and no spin–orbit coupling. The cell is neutral, and the surface has no defects but those named."}, "known_errors": ["Against 87 measured barriers on flat faces, mostly of metals, r²SCAN+rVV10's median error is 26% (0.08 eV), more often too high than too low, which misses our mark of 20%. Between cases that share an adatom or a substrate and differ by over 0.1 eV, it has the right order in 169 of 186 pairs, with a mean error of 47% of the mean difference. The measurements have errors too, and those of different laboratories sometimes differ severalfold. Only 9 of them aren't on metals (Ge(001), Si(001), TiO2(110), graphene), and there the median error is 31% (0.09 eV), or 26% in PBEsol.", "Against 26 measured adsorption energies of metal atoms, nearly all on metals, r²SCAN+rVV10's median error is 26% (0.53 eV; always guessing the measured median gives 15%), and it binds too strongly in 21. That misses our mark of 10%.", "A harder search from other starts, begun on another potential, was made for 10 random cases of this sort. It changed 1 of 8 barriers by over 0.03 eV (+0.03 eV), and 1 more had a value in only one of the searches. Rearranged structures are only met by chance, and it met one over 0.1 eV below the usual search's lowest in none of those cases. In one its lowest site was 0.4 eV (15%) higher.", "In 5 random cases on sheets, a wider cell changed barriers by a mean of 0.01 eV (2% of their mean size) and at most 0.02 eV, and adsorption energies by a mean of 0.03 eV (1% of their mean size) and at most 0.08 eV. In 1 case the larger cell gave no barrier."], "meanings": "An adsorption energy is from the clean slab and the free atom, and is negative where the atom binds. A barrier for hopping is the highest saddle on the lowest route that was found from the adatom's lowest site to a copy of it, less that site's energy. A structure counts as rearranged, and not as a site, if an atom of the slab has left its place, or if the adatom lies over 2 Å below where it would touch the slab from above (by covalent radii).", "doubts": ["Some of these results are doubtful; see the notes after them."], "energies_eV": {"barrier for hopping, in the easiest direction": {"r²SCAN+rVV10": 1.716, "rev-vdW-DF2": 1.3, "PBEsol": 1.372, "HSE06": 1.807}, "adsorption energy": {"r²SCAN+rVV10": -2.783, "rev-vdW-DF2": -3.317, "PBEsol": -3.57, "HSE06+D3(BJ)": -2.701}, "adsorption energy in the rearranged structure": {"r²SCAN+rVV10": -2.887}}, "agreement_between_methods": ["The barrier for hopping spans 0.507 eV among these 4 methods, or 33% of their mean size.", "The adsorption energy spans 0.869 eV among these 4 methods, or 28% of their mean size.", "They agree on the sign of each energy that more than one of them gives."], "routes_in_r²SCAN+rVV10": {"barrier for hopping, in the easiest direction": "Routes of this height span the whole plane. On the corrected potential one of them has 1 move, of 3.5 Å, and advances by (-1.8, -3.1) Å."}, "sites_and_saddles_in_r²SCAN+rVV10": {"lowest site": {"place": "a hexagon's centre", "nearest_neighbours_A": "3 Mo at 2.09", "height_over_the_clean_slab's_outermost_atom_A": -1.79, "most_displaced_atom_of_the_slab": "Te, by 0.09 Å", "adatom's_Bader_charge_e": -1.12, "adatom's_Hirshfeld_moment_muB": 0.57, "cell's_moment_muB": 1.0, "highest_filled_and_lowest_empty_level_at_the_sampled_k_points_from_the_vacuum_eV": {"r²SCAN+rVV10": [-4.73, -3.86], "HSE06+D3(BJ)": [-5.01, -3.64]}, "atoms_around_the_adatom_A": "N 0.00 0.00 0.00; Mo 1.81 1.05 0.00; Mo 0.00 -2.09 0.00; Mo -1.81 1.05 0.00; Te -1.84 -1.06 1.83; Te 0.00 2.13 1.83; Te 1.84 -1.06 1.83; Te -1.84 -1.06 -1.83; Te 0.00 2.13 -1.83; Te 1.84 -1.06 -1.83; Mo -3.57 -2.06 0.00; Mo 3.58 -2.06 0.00; Mo 0.00 4.13 0.00"}, "saddle of the hop": {"energy_over_the_lowest_site_eV": 1.716, "place": "beneath the surface", "nearest_neighbours_A": "1 Mo at 1.74, 1 Mo at 2.03", "height_over_the_clean_slab's_outermost_atom_A": -1.8, "most_displaced_atom_of_the_slab": "Te, by 0.69 Å", "adatom's_Bader_charge_e": -1.1, "adatom's_Hirshfeld_moment_muB": 0.06, "cell's_moment_muB": 1.0, "highest_filled_and_lowest_empty_level_at_the_sampled_k_points_from_the_vacuum_eV": {"r²SCAN+rVV10": [-4.67, -4.29], "HSE06+D3(BJ)": [-4.75, -4.15]}, "adatom's_rough_share_of_the_motion_along_the_path": 0.37, "atoms_around_the_adatom_A": "N 0.00 0.00 0.00; Mo 1.72 -0.28 0.00; Mo -2.02 0.17 0.01; Te -0.73 1.25 -2.20; Te -0.74 1.25 2.22; Mo -0.42 2.92 0.01; Mo -0.15 -3.25 0.00; Te 1.56 -2.22 1.86; Te 1.56 -2.23 -1.87; Te -1.97 -2.06 -1.70; Te -1.96 -2.06 1.71; Te 3.28 0.89 1.88; Te 3.29 0.89 -1.88"}, "other site 1": {"energy_over_the_lowest_site_eV": 1.982, "place": "0.3 Å from the site above Mo", "nearest_neighbours_A": "2 Te at 2.06, 1 Mo at 2.11", "height_over_the_clean_slab's_outermost_atom_A": 0.27, "most_displaced_atom_of_the_slab": "Te, by 0.29 Å", "adatom's_Bader_charge_e": -1.31, "adatom's_Hirshfeld_moment_muB": 0.04, "cell's_moment_muB": 1.0, "highest_filled_and_lowest_empty_level_at_the_sampled_k_points_from_the_vacuum_eV": {"r²SCAN+rVV10": [-4.58, -3.9]}, "atoms_around_the_adatom_A": "N 0.00 0.00 0.00; Te -1.85 0.89 -0.08; Te 1.85 0.89 -0.08; Mo 0.00 -0.38 -2.08; Te 0.00 -2.55 -0.40; Te 0.00 3.82 -0.26; Mo -1.75 2.80 -2.06; Mo 1.75 2.80 -2.06; Mo -3.47 -0.33 -2.01; Mo 3.47 -0.33 -2.01"}, "rearranged structure": {"energy_over_the_lowest_site_eV": -0.104, "place": "beneath the surface", "nearest_neighbours_A": "1 Mo at 2.04, 1 Te at 2.06, 2 Mo at 2.08", "height_over_the_clean_slab's_outermost_atom_A": -0.93, "most_displaced_atom_of_the_slab": "Te, by 1.09 Å, with its neighbours 1 N at 2.06, 1 Mo at 2.95 Å", "adatom's_Bader_charge_e": -1.34, "adatom's_Hirshfeld_moment_muB": 0.0, "cell's_moment_muB": 1.0, "highest_filled_and_lowest_empty_level_at_the_sampled_k_points_from_the_vacuum_eV": {"r²SCAN+rVV10": [-4.76, -4.34]}, "atoms_around_the_adatom_A": "N 0.00 0.00 0.00; Mo -1.67 -0.96 -0.67; Te -0.54 -0.31 1.97; Mo 1.50 -1.05 -0.99; Mo -0.16 1.83 -0.99; Te -0.23 -0.13 -2.89; Te 1.52 2.88 0.87; Te 3.26 -0.12 0.87; Te 1.55 -3.08 0.89; Te -1.89 2.88 0.89; Te -2.04 -3.23 0.90; Te -3.82 -0.16 0.90; Mo 3.30 1.91 -0.93"}}, "in_the_other_searches": {"rev-vdW-DF2": {"lowest site": {"place": "a hexagon's centre", "nearest_neighbours_A": "3 Mo at 2.09", "size_of_the_adatom's_moment_muB": 0.48}, "saddle of the easiest hop": {"nearest_neighbours_A": "1 Mo at 1.92, 1 Mo at 1.97, 1 Te at 2.12", "size_of_the_adatom's_moment_muB": 0.08}}, "PBEsol": {"lowest site": {"place": "a hexagon's centre", "nearest_neighbours_A": "3 Mo at 2.07", "size_of_the_adatom's_moment_muB": 0.46}, "saddle of the easiest hop": {"nearest_neighbours_A": "1 Mo at 1.90, 1 Mo at 1.96, 1 Te at 2.10", "size_of_the_adatom's_moment_muB": 0.09}}}, "clean_surface": {"band_edges_on_a_Γ_centred_3x3_mesh_from_the_vacuum_eV": {"r²SCAN+rVV10": [-5.07, -3.9], "HSE06+D3(BJ)": [-5.21, -3.7]}, "the_same_at_the_k_points_of_the_adatom's_runs,_which_can_miss_the_edges": {"r²SCAN+rVV10": [-5.17, -3.78], "HSE06+D3(BJ)": [-5.31, -3.57]}}, "free_atom": {"moment_muB": {"r²SCAN+rVV10": 3.0, "rev-vdW-DF2": 3.0, "PBEsol": 3.0, "HSE06+D3(BJ)": 3.0}}, "notes_on_the_results": {"doubts": ["The search met a structure in which the atom has gone beneath the surface, or displaced or reacted with its atoms, and which is 0.10 eV lower in r²SCAN+rVV10, 0.21 eV lower in rev-vdW-DF2 and 0.19 eV lower in PBEsol. So any barriers are those of a metastable adatom, and the barrier to that structure, which wasn't calculated, may be lower.", "In r²SCAN+rVV10, rev-vdW-DF2 and PBEsol a path between sites that is lower than the hop leads down into a rearranged structure, on the corrected potential. It wasn't counted as a hop, so the atom may well sink or react before it hops, and no rates are given.", "The separate search in rev-vdW-DF2 and PBEsol gave a lower barrier for hopping in the easiest direction. Its saddle isn't quite r²SCAN+rVV10's, so the difference may be a missed path's, and not the functional's.", "The saddle of the hop lies beneath the surface."]}, "run_times": ["r²SCAN+rVV10 scan of a sheet's lattice constant in the DFT code (3 atoms): 17 s on 8 vCPUs (AMD EPYC).", "r²SCAN+rVV10 relaxation of a clean slab (48 atoms): 219 s on 16 vCPUs (AMD EPYC).", "search for sites and paths on the learned potential PET-MAD-S v1.6.0 (49 atoms): 54 s on 8 vCPUs (Intel Xeon).", "r²SCAN+rVV10 single points that steer the search in the DFT code, 7 runs (49 atoms): 15 to 46 s each on one H100.", "search for sites and paths on the learned potential PET-OMat-S v1.0.0, corrected to the DFT points so far, 11 runs (49 atoms): 108 to 1,046 s each on 8 vCPUs (AMD EPYC, Intel Xeon).", "r²SCAN+rVV10 points that settle a minimum, and its search for lower states, in the DFT code, 4 runs (49 atoms): 35 to 46 s each on one H100.", "r²SCAN+rVV10 points that settle a saddle, and its search for lower states, in the DFT code, 3 runs (49 atoms): 43 to 95 s each on one H100.", "r²SCAN+rVV10 single point of a clean slab, with the search for lower states, in the DFT code (48 atoms): 861 s on 16 vCPUs (Intel Xeon).", "r²SCAN+rVV10 states of a free atom in the DFT code (1 atoms): 41 s on 8 vCPUs (AMD EPYC).", "r²SCAN+rVV10 single point of a clean slab, for its band edges, in the DFT code (48 atoms): 10 s on 32 vCPUs (Intel Xeon).", "rev-vdW-DF2 scan of a sheet's lattice constant in the DFT code (3 atoms): 22 s on 8 vCPUs (AMD EPYC).", "rev-vdW-DF2 relaxation of a clean slab, 2 runs (48 atoms): 20 to 241 s each on 16 vCPUs (Intel Xeon 6975P-C, Intel Xeon Platinum 8488C).", "rev-vdW-DF2 single point of a clean slab, with the search for lower states, in the DFT code (48 atoms): 197 s on 16 vCPUs (Intel Xeon Platinum 8488C).", "rev-vdW-DF2 states of a free atom in the DFT code (1 atoms): 34 s on 8 vCPUs (AMD EPYC).", "rev-vdW-DF2 points that settle a minimum, and its search for lower states, in the DFT code, 2 runs (49 atoms): 28 to 71 s each on one H100.", "rev-vdW-DF2 points that settle a saddle, and its search for lower states, in the DFT code (49 atoms): 74 s on one H100.", "rev-vdW-DF2 single points that steer the search in the DFT code, 3 runs (49 atoms): 11 to 24 s each on one H100.", "PBEsol scan of a sheet's lattice constant in the DFT code (3 atoms): 17 s on 8 vCPUs (AMD EPYC).", "PBEsol relaxation of a clean slab, 2 runs (48 atoms): 15 to 191 s each on 16 vCPUs (AMD EPYC, Intel Xeon).", "PBEsol single point of a clean slab, with the search for lower states, in the DFT code (48 atoms): 160 s on 16 vCPUs (AMD EPYC 9755).", "PBEsol states of a free atom in the DFT code (1 atoms): 15 s on 8 vCPUs (AMD EPYC).", "PBEsol points that settle a minimum, and its search for lower states, in the DFT code, 2 runs (49 atoms): 26 to 67 s each on one H100.", "PBEsol points that settle a saddle, and its search for lower states, in the DFT code, 2 runs (49 atoms): 51 to 64 s each on one H100.", "PBEsol single points that steer the search in the DFT code, 5 runs (49 atoms): 12 to 22 s each on one H100.", "HSE06+D3(BJ) single point of a clean slab, with the search for lower states, in the DFT code (48 atoms): 64 s on one H100.", "HSE06+D3(BJ) states of a free atom in the DFT code (1 atoms): 25 s on 8 vCPUs (AMD EPYC).", "HSE06+D3(BJ) single point of a clean slab, for its band edges, in the DFT code (48 atoms): 9 s on one H100.", "HSE06+D3(BJ) single points, with the search for lower states, in the DFT code (49 atoms): 235 s on one H100."]}